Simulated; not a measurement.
{"formula": "NdEuCuS3", "space_group": "Pnma", "property": "band gap and magnetic moments under pressure", "method": {"name": "r²SCAN, from cells of slightly less and more volume with the shape and atoms relaxed, at 0 K", "program": "our DFT code", "known_error": "In our tests of r²SCAN on nine mostly stiff crystals without moments, the gap's dE/d ln V was on average 1.0 eV from the measured one and its dE/dP 7 meV per GPa, though a soft crystal's error per GPa can be many times that, and those tests say nothing of a magnet's slopes; none of those tests used our PAW files with 4f in the core."}, "notes": ["With 4f held in the core, the band edges are those of the other electrons, and the real crystal may have a 4f level between them.", "The remaining notes are on the crystal's structure and ground state.", "Nd is calculated as trivalent, with its 4f electrons held in the core, so their moment and levels are left out. Its PAW file is pslibrary's, regenerated with an added f projector that was set by agreement with VASP.", "r²SCAN can make the volume of a compound of divalent Eu 5% too small.", "r²SCAN puts europium's filled 4f states too high, so the real gap may be much wider than r²SCAN's.", "r²SCAN can choose the wrong magnetic order, or give one to a crystal that really has none."], "caution": "Some of these results are doubtful; see the notes after them.", "values": {"gap_slope_with_pressure_meV_per_GPa": -3.4, "gap_slope_with_log_volume_eV": 0.24, "least_direct_gap_slope_with_log_volume_eV": 0.22, "log_moment_slope_with_log_volume": 0.05, "hydrostatic_bulk_modulus_GPa": 71.9}, "structure": {"cell": {"a": 11.066, "b": 4.037, "c": 11.425}, "sites": [["Nd", "4c", 0.0136, 0.25, 0.1827], ["Eu", "4c", 0.1825, 0.25, 0.5056], ["Cu", "4c", 0.2571, 0.25, 0.7845], ["S", "4c", 0.1173, 0.25, 0.9413], ["S", "4c", 0.2787, 0.25, 0.1925], ["S", "4c", 0.4497, 0.25, 0.8615]], "relaxed_in": "r²SCAN", "starting_structure": "a calculated one from the Materials Project"}, "ground_state": {"method": "r²SCAN", "program": "our DFT code", "energy_above_hull_meV_per_atom": 0, "band_gap_eV": 0.11, "magnetic_order_without_the_4f_moments_of_Nd": "antiferromagnetic", "kind_of_order_is_decided_in_this_method": false}, "notes_on_the_results": {"notes": ["With 1% less and more volume (steps of 0.01 in ln V), and the shape and atoms relaxed, in the same magnetic order, the pressure changes by +0.74 and −0.70 GPa, which is a bulk modulus of 71.9 GPa. Each 1% of volume changes a by 0.32%, b by 0.33% and c by 0.35%.", "The r²SCAN gap changes by −2 meV when squeezed and by +3 meV when stretched, so dE/d ln V is 0.24 eV and dE/dP is −3.4 meV per GPa.", "The least direct gap changes by −2 meV when squeezed and by +2 meV when stretched, so its dE/d ln V is 0.22 eV and its dE/dP is −3.1 meV per GPa.", "The integral of the spin density's size, which is 1.18 μB per atom, changes by −0.05% when squeezed and by +0.04% when stretched, so d ln m/d ln V is 0.05.", "A slope of under 1 eV in the volume is within the method's error, so even its sign is unsure.", "The remaining notes are on the crystal's structure and ground state.", "Learned potentials relaxed some other structures of this formula and put them higher, and DFT didn't calculate them, so one may still be lower.", "The magnetic order is undecided, since the lowest states are too close to rank with confidence."]}, "run_times": {"this_property": ["Our DFT code, r²SCAN relaxation in a fixed cell, 6 runs (24 atoms, 84 k-points, spin-polarised): from 52 s (1 step) to 2.8 min (4 steps) on 16 vCPUs (AMD EPYC), summing to 12 min.", "Our DFT code, r²SCAN single point with band energies, 3 runs (24 atoms, 84 k-points, bands at 66 k-points, spin-polarised): 85 to 88 s each on 16 vCPUs, summing to 4.3 min.", "Together these used 4.3 vCPU-hours."]}}